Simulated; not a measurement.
{"formula": "LiTlFe2Br8", "space_group": "C2/m", "property": "band gap", "method": {"name": "HSE06, without phonons or spin–orbit coupling, but for the values that name the coupling", "program": "dft", "known_error": "In our tests on 44 magnetic insulators of 3d metals, HSE06 missed the measured gap, mostly an edge of absorption, by 0.7 eV on average, and was usually too wide."}, "notes": ["Whether the gap is direct is judged in the zone of the magnetic cell, which is twice as large as the crystal's primitive cell and folds its bands.", "Excitations within a partly filled d shell can absorb light far below this gap.", "That is with the moments along c, and is only an estimate, since a magnet's band edges may be other states in the two methods.", "The remaining notes are on the crystal's structure and ground state.", "r²SCAN+U+rVV10 can choose the wrong magnetic order, or give one to a crystal that really has none."], "caution": "The crystal's structure or ground state is in some doubt; see the notes after the results.", "values": {"band_gap_eV": 2.71, "gap_type": "indirect", "least_direct_gap_eV": 2.79, "band_gap_with_spin_orbit_eV": 2.65, "sizes_of_the_largest_moments_within_atomic_spheres_μB": {"Fe": 3.92, "Br": 0.14}}, "structure": {"cell": {"a": 10.692, "b": 7.581, "c": 9.364, "beta": 97.63}, "sites": [["Li", "2a", 0, 0, 0], ["Tl", "2c", 0, 0, 0.5], ["Fe", "4i", 0.3917, 0, 0.2184], ["Br", "4i", 0.249, 0, 0.0067], ["Br", "4i", 0.3076, 0, 0.4371], ["Br", "8j", 0.0245, 0.2494, 0.2152]], "relaxed_in": "r²SCAN+U+rVV10 (U = 2.5 eV on Fe)", "starting_structure": "a calculated one from the Alexandria database"}, "ground_state": {"method": "r²SCAN+U+rVV10", "program": "dft", "energy_above_hull_meV_per_atom": 42, "band_gap_eV": 2.02, "band_gap_with_spin_orbit_eV": 1.96, "magnetic_order": "antiferromagnetic"}, "notes_on_the_results": {"notes": ["The gap with spin–orbit coupling is HSE06's, less the 0.06 eV that the coupling takes from the gap in r²SCAN+U+rVV10 on this structure.", "The remaining notes are on the crystal's structure and ground state.", "In its magnetic order, a distortion shifts atoms by up to 0.01 Å, which is averaged out in the structure that is given."]}, "run_times": {"this_property": ["HSE06 single point with band energies (24 atoms, 12 k-points, bands at 5 k-points, spin-polarised): 2.8 min on 32 vCPUs (Intel Xeon)."]}}